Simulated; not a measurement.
{"formula": "Ba2Cu2O5", "space_group": "Pna2_1", "property": "lattice thermal conductivity", "of": {"temperature_K": 300}, "method": {"name": "the phonons' Boltzmann equation with three-phonon, four-phonon and isotope scattering, and wave-like tunnelling between branches, on forces from r²SCAN", "program": "The DFT code, phono3py 4.13 and FourPhonon 1.3, with our own scripts for the force constants", "known_error": "In our test of r²SCAN near 300 K on 44 crystals that are bonded in three dimensions, it lay typically 13% above single crystals' measured values and 50% above polycrystals', and one in ten was off by a factor of 2."}, "notes": ["The crystal is taken as perfectly ordered, and any mixing of its elements on one kind of site, as in a solid solution, would usually lower the conductivity, and greatly if their masses differ widely.", "The conductivity is a mean over directions, for the perfect lattice as it is at 0 K, whether or not that survives to this temperature.", "The force constants were fitted to the forces in 70 randomly displaced supercells, with Born charges found by perturbation theory with r²SCAN.", "The strongest bonds set the cubic forces' share, which says little of a loosely held atom.", "The carriers' medians are weighted by the heat that each mode carries, and that of the free path needn't be the product of the other two. These medians follow whichever modes still carry the heat, so more scattering can raise them.", "Branches are counted from the lowest at each wavevector.", "The phonons' mesh has 165 wavevectors, and a listed mode's share of the heat is that of all its equivalent wavevectors together. The modes nearest Γ also stand for the longer waves that the mesh misses, so their shares, and those of the lowest frequencies, depend on the mesh.", "Tunnelling between branches is in the conductivity, and is left out of the shares of the heat and of the medians.", "An element's sites are numbered in the order in which the structure lists them.", "Wavevectors q are in the reciprocal axes of the conventional cell.", "The remaining notes are on the crystal's structure and ground state.", "In our tests on oxides and fluorides of Cu or Ag that is beyond divalent, the gap in r²SCAN was typically 45 to 65% narrower than HSE06's, which may itself be too wide."], "caution": "The crystal's structure or ground state is in some doubt; see the notes after the results.", "values": {"conductivity_W_per_m_K": 2.4, "conductivity_by_axis_W_per_m_K": {"a": 2.1, "b": 2.6, "c": 2.4}, "isotopically_pure_conductivity_W_per_m_K": 2.4, "conductivity_in_100_nm_grains_W_per_m_K": 1.7, "conductivity_by_axis_within_one_100_nm_grain_W_per_m_K": {"a": 1.6, "b": 1.8, "c": 1.6}, "frequency_below_which_heat_is_carried_in_100_nm_grains_cm-1": {"50%": 44, "90%": 158}, "percent_of_heat_by_the_lowest_three_branches_in_100_nm_grains": 45, "lattice_thermal_diffusivity_mm2_per_s": 1.2, "isochoric_heat_capacity_MJ_per_m3_K": 1.98, "heat_carriers": {"median_free_path_nm": 38, "median_speed_km_per_s": 1.7, "median_lifetime_ps": 17, "percent_of_heat_capacity_that_carries_half_the_heat": 0.67}, "frequency_below_which_heat_is_carried_cm-1": {"50%": 33, "90%": 108}, "percent_of_heat_by_frequency_cm-1": {"0 to 20": 17, "20 to 40": 41, "40 to 60": 17, "60 to 80": 7, "80 to 100": 6, "100 to 120": 3, "120 to 140": 1, "140 to 160": 1, "160 to 180": 1, "180 to 200": 1, "over 200": 5}, "percent_of_heat_by_branch": {"1": 20, "2": 24, "3": 14, "4": 7, "5": 6, "6": 2, "7 to 108": 27}, "modes_that_carry_the_most_heat": [{"branch": 3, "at": "q = (0, 1/11, 0)", "equivalent_wavevectors": 2, "frequency_cm-1": 25, "speed_km_per_s": 3.4, "lifetime_ps": 48, "percent_of_heat": 4.2}, {"branch": 2, "at": "q = (0, 0, 1/3)", "equivalent_wavevectors": 2, "frequency_cm-1": 21, "speed_km_per_s": 2.5, "lifetime_ps": 64, "percent_of_heat": 3.5}, {"branch": 2, "at": "q = (1/5, 1/11, 1/3)", "equivalent_wavevectors": 8, "frequency_cm-1": 26, "speed_km_per_s": 2.0, "lifetime_ps": 32, "percent_of_heat": 3.1}, {"branch": 2, "at": "q = (1/5, 1/11, 0)", "equivalent_wavevectors": 4, "frequency_cm-1": 21, "speed_km_per_s": 2.2, "lifetime_ps": 47, "percent_of_heat": 2.8}, {"branch": 2, "at": "q = (0, 1/11, 1/3)", "equivalent_wavevectors": 4, "frequency_cm-1": 23, "speed_km_per_s": 2.0, "lifetime_ps": 47, "percent_of_heat": 2.7}, {"branch": 2, "at": "q = (0, 1/11, 0)", "equivalent_wavevectors": 2, "frequency_cm-1": 13, "speed_km_per_s": 1.8, "lifetime_ps": 93, "percent_of_heat": 2.4}, {"branch": 5, "at": "q = (0, 1/11, 1/3)", "equivalent_wavevectors": 4, "frequency_cm-1": 44, "speed_km_per_s": 3.3, "lifetime_ps": 15, "percent_of_heat": 2.3}, {"branch": 1, "at": "q = (0, 1/11, 1/3)", "equivalent_wavevectors": 4, "frequency_cm-1": 22, "speed_km_per_s": 2.0, "lifetime_ps": 40, "percent_of_heat": 2.3}], "heat_capacity_weighted_anharmonic_linewidth_percent_of_frequency": 2.2, "cubic_forces_at_classical_thermal_displacements_percent_of_harmonic": 18, "four_phonon_percent_of_heat_carrying_phonons_scattering": 7, "tunnelling_percent_of_conductivity": 14}, "structure": {"cell": {"a": 10.596, "b": 4.125, "c": 13.91}, "sites": [["Ba", "4a", 0.0434, 0.1818, 0], ["Ba", "4a", 0.2088, 0.171, 0.3227], ["Cu", "4a", 0.0126, 0.3406, 0.708], ["Cu", "4a", 0.2346, 0.1569, 0.6188], ["O", "4a", 0.044, 0.6642, 0.331], ["O", "4a", 0.0819, 0.3274, 0.5865], ["O", "4a", 0.1255, 0.4425, 0.1624], ["O", "4a", 0.164, 0.1617, 0.7405], ["O", "4a", 0.2085, 0.672, 0.9964]], "relaxed_in": "r²SCAN", "starting_structure": "a calculated one from the Materials Project"}, "ground_state": {"method": "r²SCAN", "program": "dft", "energy_above_hull_meV_per_atom": 28, "magnetic_order": "none"}, "notes_on_the_results": {"notes": ["The conductivity would be 7% higher without four-phonon scattering, and 1% lower in the relaxation-time approximation.", "Our own correction for the longest sound waves, which phono3py's mesh samples poorly, gives 15% of the conductivity.", "The grains' walls are taken to scatter every phonon. The conductivity in grains includes 0.32 W/(m K) of tunnelling, which was calculated again with the walls' scattering added to the modes' widths. The values by axis within one grain include tunnelling.", "Tunnelling isn't calculated again for the mean values without four-phonon scattering and with one isotope of each element, but is held at 0.32 W/(m K).", "By the fitted force constants, the lowest optical mode at Γ is 32 cm⁻¹, moving the atoms mostly along b, with 52% of its kinetic energy on Ba (36% on Ba2 and 17% on Ba1), 29% on Cu (16% on Cu1 and 13% on Cu2) and 18% on O; and the lowest mode of the waves that double the cell, at q = (0, 0, 1/2), is 20 cm⁻¹, moving the atoms mostly along b, with 56% of its kinetic energy on Ba (30% on Ba2 and 26% on Ba1), 27% on Cu (14% on Cu1 and 13% on Cu2) and 17% on O. Under 40 cm⁻¹ the fit can be off by tens of cm⁻¹, and can hide a weak instability. A mode can be low because its atoms are heavy, so these shares needn't show which atom is held most loosely.", "A separate calculation of its harmonic spectrum, by frozen waves, found no imaginary mode at its own wavevectors.", "The remaining notes are on the crystal's structure and ground state.", "Learned potentials relaxed some other structures of this formula and put them higher, and DFT didn't calculate them, so one may still be lower."]}, "run_times": {"this_property": ["Drawing of randomly displaced supercells: 3 s on 4 vCPUs (Intel Xeon).", "r²SCAN single point, 74 runs: from 17 s (144 atoms, 2 k-points) to 5.4 min (180 atoms, 12 k-points) on 16 vCPUs, summing to 85 min.", "r²SCAN DFPT permittivity and Born charges with their ground state (36 atoms, 48 k-points, further k-points of its own for the field's response): 42 s on 16 vCPUs (AMD EPYC).", "phono3py and FourPhonon, phonon Boltzmann transport with three-phonon scattering and randomly sampled four-phonon processes, after a fit of force constants to given forces (36 atoms, 165 three-phonon q-points): 19 min on 16 vCPUs (AMD EPYC).", "Together these used 28 vCPU-hours."]}}